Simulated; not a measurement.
{"formula": "Rh2Au2Zn3", "space_group": "R-3m", "property": "orbital make-up of the electronic states", "method": {"name": "r²SCAN, with Löwdin's projections of the states", "program": "our DFT code", "known_error": "In our tests on 61 crystals, our DFT code and VASP agreed within 0.05 eV on a centre and 1 point on a share nine times in ten, but another choice of orbitals often changes a share by 10 to 60% of itself, and typically moves a centre by 0.1 eV, or by 0.3 for an early metal's d and 0.7 for a metal's p."}, "notes": ["Our DFT code projects the states on free atoms' orbitals, made orthogonal by Löwdin's method, and our own script averages over energy, so counts and shares are approximate.", "A shell's centre is the mean energy of the middle 80% of its filled states, over all its element's atoms, and its marks are the means around their 10% and 90% points. Its count includes its share of the bonds, so a formally empty shell has one too.", "In our tests against measurement (in arXiv:1505.05245 and arXiv:2007.11150), r²SCAN put the d states of Zn and Cd 1.6 to 3.2 eV too high.", "Energies are from the Fermi level, and states are counted down to −12 eV, or −17 for Zn 3d. A shell may have gaps between its marks, so its centre is a mean and needn't be a level. Weight in a distant band can pull a mark far out, and the centre too.", "Densities of states are of both spins, and are converged to about 5%, except beside narrow peaks and in dips. Those at the Fermi level are averaged over about 0.1 eV, so beside a steep edge they take in its tail.", "These states are calculated without spin–orbit coupling, which would split Au 5d."], "caution": "Some of these results are doubtful; see the notes after them.", "structure": {"cell": {"a": 4.222, "c": 20.684}, "sites": [["Rh", "6c", 0, 0, 0.3786], ["Au", "6c", 0, 0, 0.1287], ["Zn", "3a", 0, 0, 0], ["Zn", "6c", 0, 0, 0.2552]], "relaxed_in": "r²SCAN", "starting_structure": "a calculated one from the Alexandria database"}, "values": {"filled_shells": {"Rh 4d": {"electrons_per_atom": 8.8, "centre_eV": -1.93, "lower_mark_eV": -4.8, "upper_mark_eV": -0.7}, "Au 5d": {"electrons_per_atom": 9.7, "centre_eV": -4.64, "lower_mark_eV": -6.6, "upper_mark_eV": -2.9}, "Zn 3d": {"electrons_per_atom": 10.0, "centre_eV": -7.22, "lower_mark_eV": -7.6, "upper_mark_eV": -6.1}}, "states_at_the_fermi_level_per_eV_per_atom": 0.23, "mean_states_per_eV_per_atom_in_ranges_from_the_fermi_level": {"−1.5 to 0 eV": 0.94, "−0.3 to 0 eV": 0.29, "0 to 0.3 eV": 0.21, "0 to 1.5 eV": 0.31}, "shares_at_the_fermi_level_percent": {"Rh 4d": 39, "Au 5d": 4, "Zn 3d": 2, "the rest": 55}, "states_at_the_fermi_level_per_eV_per_atom_of_its_element": {"Rh 4d": 0.32, "Au 5d": 0.03, "Zn 3d": 0.01}}, "ground_state": {"method": "r²SCAN", "program": "our DFT code", "energy_above_hull_meV_per_atom": 96, "magnetic_order": "none"}, "notes_on_the_results": {"notes": ["Within 1.5 eV of the Fermi level the density of states, per eV and atom and averaged over about 0.1 eV, is highest (1.64) at −1.25 eV. It stays above half of that from −1.78 to −0.73 eV, which reaches beyond those 1.5 eV. Within 1.5 eV of the Fermi level it is lowest (0.17) at +0.45 eV.", "The rest of the states lies in shells that aren't named, such as most elements' outer s, or in no orbital, as between the atoms. At the Fermi level it is so large that the named shells are a poor description. Most metals' empty p shells aren't projected on, so their neighbours' counts and shares take in part of that weight."]}, "run_times": {"this_property": ["Our DFT code, r²SCAN single point with density of states (7 atoms, 10×10×10 k-mesh, 18×18×18 k-mesh for the density of states): 21 s on 16 vCPUs (AMD EPYC)."]}}